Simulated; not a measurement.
{"molecule": "IrMe(CO)3", "what": "The cross section and rate for the ionisation of tricarbonyl(methyl)iridium by electrons, with its polarisability, in the gas", "formula": "C4H3IrO3", "ligands": {"Me": "methyl", "CO": "carbonyl"}, "about": "Each species is calculated as one molecule in vacuum, in its lowest form found. Molecules are chosen to fill series, and some have never been made.", "series": ["The ions of MMe(CO)3, in the gas", "The ions of Ir(CO)3X, in the gas", "The ions of IrMe(CO)ₙ, in the gas"], "method": {"structure": "The lowest form found of the neutral, a singlet, from starts that the learned potential OrbMol-v2 proposed. It was relaxed in ωB97X-D3(BJ), in PySCF.", "cross_section": "The binary-encounter-Bethe (BEB) model of Kim and Rudd (Phys. Rev. A 50, 3954), a formula with no fitted constant, on the binding and kinetic energies of Hartree–Fock orbitals from PySCF 2.15.1. Those are in def2-TZVP. The level with the largest share (97%) of the orbital that ωB97X-D3(BJ)'s ion lacks is moved to ωB97M-V's vertical ionisation energy, as is any that lies above that, and the others keep Hartree–Fock's energies, which are often too deep. The rates depend strongly on those levels, so they're rougher than the peak. It's the total over all the ions that a collision gives, but leaves out excitation followed by autoionisation. Orbitals of like energies are listed together. Atoms beyond Ne have that basis uncontracted, and SBKJC core potentials, after Huo and Kim (Chem. Phys. Lett. 319, 576). Ionisation from those cores is left out.", "on_G₀W₀'s_levels": "The same sum, on ωB97X-D3(BJ)'s orbitals in that basis, with their binding energies from PySCF's G₀W₀ (density-fitted, by analytic continuation), and with no level moved. Each estimates a band of the photoelectron spectrum, without spin–orbit coupling, though beyond about 20 eV a real band often breaks up into satellites. Levels that DFT puts deeper than 40 eV only keep DFT's energies, and are marked so. A level's make-up is Löwdin's, in the free atoms' orbitals.", "dipole_and_polarisability": "ωB97M-V without its VV10 term, in PySCF, with all electrons in x2c-TZVPPall and diffuse functions. The polarisability is the electronic part alone, from the dipole in small static fields."}, "checks_against_measurements": ["On 1 measured peak cross section of a transition metal's compound, BEB on Hartree–Fock's levels is off by 0.30 Å² (2.0%), but that is too few to judge. BEB on G₀W₀'s levels is off by 9.7%.", "The rates, and the cross sections away from the peak, aren't checked.", "On 23 measured first photoelectron bands of transition metals' compounds (mostly closed shells), G₀W₀ is off by a mean of 0.25 eV (2.6%) and at most 0.7 eV, which passes the limit of 5% that was set beforehand. Their deeper levels aren't checked.", "On 16 measured polarisabilities (of hydrides, halides, three metallocenes and OsO4), ωB97M-V is off by a mean of 0.31 Å³ (3.6%), which passes the limit of 6% that was set beforehand, as do its trends. It had no case like this one, so this counts as unchecked."], "vertical_ionisation_energy_eV": {"ωB97M-V": 8.43, "PBE0-D3(BJ)": 8.55, "r²SCAN-D4": 8.63, "B2GP-PLYP-D3(BJ)": 8.75, "CCSD(T)": 8.64}, "Hartree–Fock_orbitals_[binding_eV,kinetic_eV,electrons]": [[9.7, 45.8, 2, "moved to the ionisation energy"], [10.4, 54.1, 2], [10.9, 37.5, 2], [11.1, 54.5, 2], [11.6, 52.4, 2], [14.4, 31.8, 2], [14.5, 26.5, 2], [17.2, 51.9, 2], [17.9, 52.5, 8], [18.4, 50.6, 4], [18.7, 51.7, 2], [20.3, 55.7, 2], [22.4, 69.4, 4], [23.2, 58.4, 2], [24.8, 33.8, 2], [41.7, 77.9, 6], [66.6, 59.8, 6], [113.9, 45.7, 2], [308.9, 436.1, 8], [562.6, 794.4, 6]], "BEB_cross_section_Å²": {"10 eV": 0.249, "12 eV": 0.898, "15 eV": 2.34, "20 eV": 5.07, "30 eV": 10.1, "50 eV": 14.7, "70 eV": 16.1, "100 eV": 16.2, "200 eV": 13.5, "500 eV": 8.27, "1000 eV": 5.11}, "its_peak": {"eV": 85, "Å²": 16.3}, "BEB_rate_coefficient_for_Maxwellian_electrons_m³_per_s": {"kT = 2 eV": {"value": 4.7e-16, "with_the_methods'_highest_and_lowest_ionisation_energies": [4.2e-16, 4.7e-16]}, "kT = 3 eV": {"value": 3.3e-15, "with_the_methods'_highest_and_lowest_ionisation_energies": [3.1e-15, 3.3e-15]}, "kT = 5 eV": {"value": 2e-14, "with_the_methods'_highest_and_lowest_ionisation_energies": [1.9e-14, 2e-14]}, "kT = 10 eV": {"value": 1e-13, "with_the_methods'_highest_and_lowest_ionisation_energies": [1e-13, 1e-13]}}, "on_G₀W₀'s_levels": {"G₀W₀_levels_[binding_eV,kinetic_eV,electrons,make-up]": [[8.4, 47.0, 2, "75% Ir 5d"], [9.0, 54.8, 2, "77% Ir 5d"], [9.7, 55.2, 2, "80% Ir 5d"], [10.1, 38.2, 2, "64% C 2p"], [10.4, 53.4, 2, "65% Ir 5d"], [13.4, 34.4, 2, "47% C 2p, 29% H 1s"], [13.6, 27.1, 2, "55% C 2p, 35% H 1s"], [15.2, 51.5, 2, "32% C 2p, 30% C 2s"], [16.0, 52.7, 4, "62% O 2p, 32% C 2p"], [16.5, 54.8, 6, "56% O 2p, 26% C 2p"], [16.8, 50.7, 4, "57% O 2p, 33% C 2p"], [17.7, 61.8, 2, "51% O 2p"], [19.2, 65.0, 2, "39% O 2p, 26% C 2s"], [19.6, 71.3, 2, "55% O 2p, 21% O 2s"], [20.0, 54.5, 2, "32% C 2s, 20% O 2p"], [21.6, 34.3, 2, "49% C 2s, 35% H 1s"], [35.4, 79.1, 6, "57% O 2s"], [59.5, 60.6, 4, "98% Ir 5p", "DFT's"], [60.3, 60.1, 2, "97% Ir 5p", "DFT's"], [102.9, 46.7, 2, "95% Ir 5s", "DFT's"], [282.5, 435.4, 8, "99% C 1s", "DFT's"], [525.8, 793.7, 6, "100% O 1s", "DFT's"]], "BEB_cross_section_Å²": {"10 eV": 0.394, "12 eV": 1.51, "15 eV": 3.3, "20 eV": 6.89, "30 eV": 12.7, "50 eV": 17.7, "70 eV": 19.0, "100 eV": 18.8, "200 eV": 15.5, "500 eV": 9.4, "1000 eV": 5.78}, "its_peak": {"eV": 80, "Å²": 19.1}, "BEB_rate_coefficient_for_Maxwellian_electrons_m³_per_s": {"kT = 2 eV": 7.2e-16, "kT = 3 eV": 4.8e-15, "kT = 5 eV": 2.7e-14, "kT = 10 eV": 1.3e-13}, "agreement": "Its first level, at 8.37 eV, is 2% below ωB97M-V's vertical ionisation energy without its spin–orbit shift. Its peak is 17% above that on Hartree–Fock's levels, and its rate at kT = 3 eV is 44% above theirs."}, "in_ωB97M-V": {"dipole_moment_D": 0.16, "mean_polarisability_Å³": 14.6}, "atoms_in_ωB97X-D3(BJ)_Å": "Ir 0.000 0.000 0.000; C 0.973 -0.843 -1.703; H 0.602 -0.360 -2.614; H 2.059 -0.740 -1.698; H 0.746 -1.910 -1.783; C -0.885 0.762 1.512; O -1.412 1.220 2.412; C 1.756 0.551 0.572; O 2.805 0.850 0.873; C -1.621 -0.701 -0.786; O -2.545 -1.133 -1.276", "run_times": ["ωB97X-D3(BJ) relaxations of a neutral species, with its vibrations, and its single points in four functionals and with spin–orbit coupling, and its ions at that structure, its Hartree–Fock orbitals and its dipole in small fields, in PySCF (11 atoms): 947 s on 8 vCPUs (AMD EPYC).", "ωB97X-D3(BJ) single points of a neutral and its cation, with the neutral's Hartree–Fock orbitals and G0W0 levels, in PySCF (11 atoms): 92 s on 8 vCPUs (Intel Xeon)."]}